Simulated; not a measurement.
{"formula": "Ti3NbZn", "space_group": "C2/m", "property": "plasma frequency and Fermi velocity", "method": {"name": "r²SCAN", "program": "The DFT code and BoltzTraP2 26.3.1", "known_error": "In our tests on 28 metals, its plasma frequencies missed the measured ones by 13% in the median and were mostly too high, most of all in the magnets Fe and FeSn, at 1.7 and 2.6 times the measured."}, "notes": ["BoltzTraP2 interpolated the bands from 3852 irreducible k-points. The sums over the Fermi surface are at 300 K, without spin–orbit coupling. The plasma frequency is Drude's, unscreened. All electrons are taken to have one mean free path λ, which isn't calculated. Correlations that make electrons heavier are left out.", "These are the figures of the magnetic order that is given, and can change much with that order.", "The remaining notes are on the crystal's structure and ground state.", "r²SCAN can give a metal moments that are too large, or that the real one lacks, and can choose the wrong order."], "values": {"plasma_frequency_eV": 1.62, "rms_fermi_velocity_1e5_m_per_s": 1.36, "resistivity_times_mean_free_path_1e-16_ohm_m2": 27.5, "lowest_plasma_frequency_eV": 1.55, "highest_plasma_frequency_eV": 1.67, "resistivity_times_mean_free_path_along_best_axis_1e-16_ohm_m2": 26.2, "resistivity_times_mean_free_path_along_worst_axis_1e-16_ohm_m2": 30.2}, "structure": {"cell": {"a": 9.883, "b": 4.643, "c": 7.713, "beta": 108.33}, "sites": [["Ti", "4i", 0.0511, 0, 0.3484], ["Ti", "4i", 0.2516, 0, 0.7552], ["Ti", "4i", 0.4323, 0, 0.1394], ["Nb", "4i", 0.3553, 0, 0.4499], ["Zn", "4i", 0.1358, 0, 0.0506]], "relaxed_in": "r²SCAN", "starting_structure": "a calculated one from the Alexandria database"}, "ground_state": {"method": "r²SCAN", "program": "dft", "energy_above_hull_meV_per_atom": 49, "magnetic_order": "antiferromagnetic"}, "notes_on_the_results": {"notes": ["The plasma frequency is 1.67 eV at 19° from a, 1.64 along b and 1.55 at 19° from the normal to the ab plane, with a root mean square of 1.62. On their own k-mesh, these sums have 0.92 states per eV and atom at the Fermi level.", "The resistivity times λ is 26.2 × 10⁻¹⁶ Ω m² at 19° from a, 26.5 along b and 30.2 at 19° from the normal to the ab plane, with a harmonic mean of 27.5."]}, "run_times": {"this_property": ["r²SCAN single point with band energies, 18 runs (20 atoms, 288 k-points, spin-polarised): from 54 s (bands at 64 k-points) to 2.8 min (bands at 320 k-points) on 16 vCPUs (AMD EPYC), summing to 31 min.", "BoltzTraP2, band interpolation and Boltzmann transport, 4 runs (20 atoms): from 5 s (28 bands, 64 irreducible k-points) to 13 s (28 bands, 1,332 irreducible k-points) on 4 vCPUs (Intel Xeon), summing to 30 s.", "BoltzTraP2, band interpolation and Boltzmann transport (20 atoms, 28 bands, 3,852 irreducible k-points): 42 s on 32 vCPUs (AMD EPYC).", "Together these used 8.7 vCPU-hours."]}}